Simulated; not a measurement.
{"formula": "YInF6", "space_group": "Fm-3m", "property": "point defect", "of": {"defect": "Mg on Y's site"}, "method": {"name": "HSE06 supercell at one k-point, with the atoms held where r²SCAN left them after a search in PBEsol, and corrected for its size", "program": "VASP 6.6.1, with our DFT code for the band gap and the permittivities, and pydefect 0.10.1 for the correction", "known_error": "Only two deep acceptors' levels were checked, which were 0.06 and 0.13 eV deeper than measured; it binds localised holes less deeply than our study in r²SCAN, by up to 2 eV in the widest gaps."}, "notes": ["This Mg has no valence electron left to give once the defect's charge is −1, so at +1 the further holes are on the host's atoms. Only the nearest neighbours are listed, so longer bonds may be left out.", "The remaining notes are on the crystal's structure and ground state.", "The gap of a halide in r²SCAN is typically 25 to 35% too narrow, by our tests."], "caution": "Some of these results are doubtful; see the notes after them.", "structure": {"cell": {"a": 8.488}, "sites": [["Y", "4a", 0, 0, 0], ["In", "4b", 0.5, 0.5, 0.5], ["F", "24e", 0.2558, 0, 0]], "relaxed_in": "r²SCAN", "starting_structure": "a calculated one from the Alexandria database"}, "values": {"host_band_gap_eV": 8.29, "stable_charges": [1, -1], "further_charges_may_be_stable": true, "transition_levels": [{"charges": "+1/-1", "above_valence_band_eV": 1.52, "below_conduction_band_eV": 6.77}]}, "ground_state": {"method": "r²SCAN", "program": "our DFT code", "energy_above_hull_meV_per_atom": 53, "magnetic_order": "none"}, "notes_on_the_results": {"notes": ["Charges from +3 to −1 were calculated, in a supercell of 48 atoms whose images lie 10.4 Å apart. There, at one mean-value k-point, away from Γ, VASP relaxed 18 defect structures with PBEsol, and then, with r²SCAN, the best at each charge that the defect held. A relaxation stops, often at its first step in the second functional, once it is predicted to gain under 4 meV more in the first or 8 meV in the second, and that gain is counted. One that runs out of steps may have up to 50 meV left. The size correction (after Kumagai and Oba) uses a static permittivity of 5.5.", "VASP then ran HSE06 on three of the defect's structures and on the perfect cell, with the atoms held. Those are the states that were stable in r²SCAN or might become so, and the hybrid hasn't tested any other charge. The valence-band top is the perfect cell's highest level, moved by r²SCAN's step from its k-point to the true top, and the gap of 8.3 eV is HSE06's by our DFT code.", "As the Fermi level rises through the gap, the defect's charge goes from +1 to −1. (+1/−1) lies 1.52 eV above the valence-band top and 6.77 eV below the conduction-band bottom. It takes more than one electron at once (negative U), and there the charge 0 lies 0.20 eV higher.", "Counting from the valence-band top, the study from r²SCAN's energies, in the same gap, has (0/−1) at 3.25 eV. That study's energy at a charge of 0 isn't plain r²SCAN's, whose self-interaction tends to spread a carrier. The trapped hole's energy is taken from its orbital, as calculated in the same structure without that carrier.", "At a charge of −1, it has 6 F at 2.04 to 2.08 Å, where Y had 6 F at 2.17 Å. At a charge of +1, it has 4 F at 1.84 to 1.95 Å, where Y had 6 F at 2.17 Å (of which 2 F are now 2.55 to 2.66 Å away), and lies 0.6 Å off the site, and one F atom has moved 1.9 Å off its site, and two F have formed a bond of 1.41 Å.", "At a charge of +1, HSE06 leaves a force of 0.8 eV/Å, net of any in the perfect cell, on an atom, so that state might gain up to some tenths of an eV by relaxing. With self-interaction taken out, the study in r²SCAN traps a hole 3.25 eV from the valence-band top, at a charge of 0. Methods can differ by half an eV or more on such a carrier, even on one structure.", "No starting structure put a second hole into the first one's distortion, so a state with two may lie lower than any here, which would deepen its level or add one.", "HSE06 often makes so wide a gap too narrow, by a few tenths of an eV or, in the widest, by over 2 eV, so levels may lie further from one edge or both than is given, and one just inside the true gap may be missed."]}, "run_times": {"this_property": ["Our DFT code, r²SCAN single point (8 atoms, 4×4×4 k-mesh): 7 s on 4 vCPUs (Intel Xeon).", "Our DFT code, HSE06 single point (8 atoms, 3×3×3 k-mesh): 4 s on 16 vCPUs (AMD EPYC).", "Our DFT code, r²SCAN single point with band energies (8 atoms, 5×5×5 k-mesh, bands at 4 k-points): 8 s on 4 vCPUs (Intel Xeon).", "Our DFT code, r²SCAN DFPT Γ-point phonons, permittivity and Born charges with their ground state (8 atoms, 4×4×4 k-mesh, further k-points of its own for the field's response): 26 s on 4 vCPUs (AMD EPYC).", "pydefect, finite-size charge corrections, 27 runs: 1 to 3 s each on 4 vCPUs, summing to 57 s.", "Its runs, timed or not, include those on the perfect crystal, and the semilocal search for the defect's structures."]}}